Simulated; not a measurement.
{"formula": "Ti8Nb2CrSb5", "space_group": "I422", "property": "Mössbauer parameters", "of": {"nucleus": "121Sb"}, "method": {"name": "r²SCAN", "program": "dft", "known_error": "In our tests its isomer shifts missed 16 measured ones by 0.5 mm/s on average, and its quadrupole couplings missed 83 measured ones of various elements, three of them Sb's, by 10% in the median."}, "notes": ["The parameters are for atoms at rest. Velocities are for the γ ray of 37.13 keV. The coupling is eQVzz, for the ground level's tabulated quadrupole moment Q of −543 mb (Stone, IAEA, INDC(NDS)-0833, 2021). A site's number counts its element's sites in the structure's order.", "The hyperfine field rests on the calculated magnetic order, leaves out its orbital and dipolar parts, and isn't given as a value. At Sb in Pd₂MnSb it was 15% too large (Phys. Rev. C 13, OSTI 7362589).", "The isomer shift is against InSb, from the density at the nucleus by a straight line that is fitted to the measured shifts of 16 sites. In our tests that line put InSb itself at +0.47 mm/s, and not at zero. How well it ranks similar crystals hasn't been tested.", "Spin–orbit coupling is left out, which can move the gradients at and beside Sb. In our tests it moved some heavy elements' by next to nothing, and Bi's in Bi₂Se₃ by over half.", "The gradients are those of the magnetic state, whose order, uneven filling of the orbitals or slight distortion can give a site a gradient or an asymmetry that the structure's symmetry forbids.", "The remaining notes are on the crystal's structure and ground state.", "r²SCAN puts the magnetic metals Cr, Fe and Co too low in energy beside many of their compounds, so one that has been made can seem unstable, most of all where that element is among its competing phases.", "r²SCAN can give a metal moments that are too large, or that the real one lacks, and can choose the wrong order."], "values": {"sites": {"Sb1": {"isomer_shift_mm_per_s": 2.76, "quadrupole_coupling_mm_per_s": 1.33, "Vzz_1e21_V_per_m2": -3.04, "asymmetry": 0, "Vzz_axis": "along c (towards a neighbouring Cr)", "contact_hyperfine_field_T": null}, "Sb2": {"isomer_shift_mm_per_s": 2.2, "quadrupole_coupling_mm_per_s": -6.53, "Vzz_1e21_V_per_m2": 14.9, "asymmetry": 0.45, "Vzz_axis": "at 85° to its shortest bond (to Ti)", "contact_hyperfine_field_T": null}}, "mean_isomer_shift_mm_per_s": 2.32}, "structure": {"cell": {"a": 10.499, "c": 5.326}, "sites": [["Ti", "16k", 0.0725, 0.2207, 0.7623], ["Nb", "4c", 0, 0.5, 0], ["Cr", "2a", 0, 0, 0], ["Sb", "2b", 0, 0, 0.5], ["Sb", "8j", 0.3324, 0.8324, 0.25]], "relaxed_in": "r²SCAN", "starting_structure": "a calculated one, made by putting other elements into a structure from the Materials Project or the Crystallography Open Database and relaxing it with the learned potential PET-OMat"}, "ground_state": {"method": "r²SCAN", "program": "dft", "energy_above_hull_meV_per_atom": 49, "magnetic_order": "antiferromagnetic"}, "notes_on_the_results": {"notes": ["At Sb1 the calculation gives a contact hyperfine field of size 1.2 T.", "At Sb2 the calculation gives a contact hyperfine field of zero.", "By Löwdin's projections, Sb1's valence shell holds 1.48 s and 3.88 p electrons, of which the p orbital along the axis of Vzz holds 1.28 electrons, and the two across it 1.30 each on average; Sb2's valence shell holds 1.50 s and 3.80 p electrons, of which the p orbital along the axis of Vzz holds 1.22 electrons, and the two across it 1.29 each on average. These counts move charge from anions to cations, so they compare only between sites with like neighbours, and to about 0.03 electron. In our tests an imbalance of under 0.2 electron followed the gradient poorly. In a few test crystals an s electron was worth about −19 mm/s of shift, and a p electron +1."]}, "run_times": {"this_property": ["r²SCAN single point with electric field gradients, 2 runs (32 atoms, spin-polarised): 1.9 min (90 k-points) and 4.3 min (180 k-points) on 16 vCPUs (AMD EPYC).", "r²SCAN single point (32 atoms, 160 k-points, spin-polarised): 2.9 min on 16 vCPUs (AMD EPYC).", "Together these used 2.4 vCPU-hours."]}}